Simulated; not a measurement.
{"formula": "Cs3Sb2Br9", "space_group": "P-3m1", "property": "relaxed structure and ground state", "method": {"name": "AM05", "program": "VASP 6.6.1", "in_general": "The crystal is relaxed with density functional theory in VASP, a plane-wave PAW code, using AM05, a GGA functional, with spin. DFT starts from a learned potential's guess (PET-MAD or PET-OMat) where that lies near the starting structure, and from the starting structure too where the guess goes far. A few collinear magnetic orders are tried wherever a moment survives, and the relaxation keeps the starting symmetry unless such an order lowers it. All this is at 0 K, for perfectly ordered crystals, without zero-point energy, spin–orbit coupling, a Hubbard U or long-range dispersion forces. VASP gives the energies, forces and stresses, and our own optimiser moves the atoms and the cell, with the stress corrected for the finite cutoff."}, "structure": {"cell": {"a": 8.079, "c": 9.844}, "sites": [["Cs", "1a", 0, 0, 0], ["Cs", "2d", "1/3", "2/3", 0.3315], ["Sb", "2d", "1/3", "2/3", 0.8179], ["Br", "3e", 0.5, 0, 0], ["Br", "6i", 0.1746, 0.8254, 0.6683]], "relaxed_in": "AM05", "starting_structure": "a measured one from the Crystallography Open Database", "before_relaxation": {"space_group": "P-3m1", "cell": {"a": 7.93, "c": 9.716}, "sites": [["Cs", "1a", 0, 0, 0], ["Cs", "2d", "1/3", "2/3", 0.315], ["Sb", "2d", "1/3", "2/3", 0.82], ["Br", "3e", 0.5, 0, 0], ["Br", "6i", 0.163, 0.837, 0.655]]}}, "values": {"volume_Å3_per_atom": 39.75, "density_g_per_cm3": 4.06, "formation_energy_eV_per_atom": -1.18, "band_gap_eV": 1.95, "least_direct_gap_eV": 1.95, "magnetic_order": "none"}, "measured": ["Measured at an unlisted temperature: a = 7.930 Å and c = 9.716 Å (Izvestiya Akademii Nauk SSSR, Neorganicheskie Materialy 29, 410, 1993; COD 1537138). The relaxed volume is 5.2% larger. In the measured cell, the relaxed fractional coordinates put every atom within 0.21 Å of its measured place."], "notes_on_the_results": {"notes": ["Relaxed Cs₃Sb₂Br₉: space group P-3m1, 14 atoms in the primitive cell, 39.75 Å³ per atom, 4.06 g/cm³", "Neighbours: Cs1 has 12 Br (6 at 4.04 and 6 at 4.08 Å) [CsBr₁₂ cuboctahedron]. Cs2 has 12 Br (3 at 3.99, 3 at 4.01 and 6 at 4.04 Å) [CsBr₁₂ cuboctahedron]. Sb has 6 Br (3 at 2.67 and 3 at 2.94 Å). Br1 has 2 Sb at 2.94 Å (180° apart) and 4 Cs (2 at 4.01 and 2 at 4.04 Å). Br2 has 1 Sb at 2.67 Å and 4 Cs (1 at 3.99, 2 at 4.04 and 1 at 4.08 Å).", "DFT ends in this structure both from the starting structure and from a learned potential's guess.", "Formation energy: −1.180 eV per atom, from bcc Cs (space group Im-3m), rhombohedral Sb (space group R-3m) and solid Br₂ (space group Cmce).", "Magnetism: no moments survive from a start with parallel spins.", "Band gap (AM05): 1.95 eV, direct, at Γ."]}, "run_times": {"this_calculation": ["VASP, AM05 single point, 2 runs (14 atoms, 18 k-points, spin-polarised, light settings): 82 to 94 s each on 16 vCPUs (AMD EPYC).", "The learned potential PET-OMat, finite-difference Hessian to precondition DFT's relaxation, 3 runs (14 atoms): 9 to 14 s each on 4 vCPUs (AMD EPYC), summing to 36 s.", "VASP, AM05 relaxation, 3 runs (14 atoms): from 4.0 min (18 k-points, 4 steps) to 6.9 min (36 k-points, 3 steps) on 16 vCPUs (AMD EPYC), summing to 15 min.", "VASP, AM05 single point with band energies (14 atoms, 18 k-points, bands at 70 k-points): 3.4 min on 16 vCPUs (Intel Xeon).", "Together these used 5.7 vCPU-hours."]}}